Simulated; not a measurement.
{"formula": "CuNiI4", "space_group": "C2", "property": "orbital make-up of the electronic states", "method": {"name": "r²SCAN+U+rVV10 (U = 3 eV on Cu and 2.4 eV on Ni), with Löwdin's projections of the states", "program": "our DFT code", "known_error": "In our tests on eleven compounds of Cr to Ni, VASP's U, which acts on other orbitals than our DFT code's, gave the d states 1 to 9 points more of the valence edge, in one made the lowest empty state another band's, and moved the d states' centre up by up to 0.4 eV and the anion's p down by up to 0.6 in the five where those were compared, while another choice of orbitals often changes a share by 10 to 60% of itself."}, "notes": ["Our DFT code projects the states on free atoms' orbitals, made orthogonal by Löwdin's method, and our own script averages over energy, so counts and shares are approximate.", "A shell's centre is the mean energy of the middle 80% of its filled states, over all its element's atoms, and its marks are the means around their 10% and 90% points. Its count includes its share of the bonds, so a formally empty shell has one too.", "Energies are from the Fermi level, and states are counted down to −12 eV, or −17 for I 5p. A shell may have gaps between its marks, so its centre is a mean and needn't be a level. Weight in a distant band can pull a mark far out, and the centre too.", "The U lowers the filled states of the shell that it acts on and raises the empty ones, so these figures depend on its size.", "Densities of states are of both spins, and are converged to about 5%, except beside narrow peaks and in dips. Those at the Fermi level are averaged over about 0.1 eV, so beside a steep edge they take in its tail.", "The rest of the states lies in shells that aren't named, such as most elements' outer s, or in no orbital, as between the atoms. Most metals' empty p shells aren't projected on, so their neighbours' counts and shares take in part of that weight.", "These states are calculated without spin–orbit coupling, which would split I 5p.", "The remaining notes are on the crystal's structure and ground state.", "r²SCAN+U+rVV10 can choose the wrong magnetic order, or give one to a crystal that really has none.", "With a U, an order of the d orbitals can distort a crystal far more than it really does."], "caution": "The crystal's structure or ground state is in some doubt; see the notes after the results.", "structure": {"cell": {"a": 8.329, "b": 10.904, "c": 5.943, "beta": 133.48}, "sites": [["Cu", "2a", 0, 0, 0], ["Ni", "2b", 0, 0.264, 0.5], ["I", "4c", 0.2434, 0.8697, 0.9727], ["I", "4c", 0.2484, 0.623, 0.4931]], "relaxed_in": "r²SCAN+U+rVV10 (U = 3 eV on Cu and 2.4 eV on Ni)", "starting_structure": "a calculated one from the Alexandria database"}, "values": {"filled_shells": {"Cu 3d": {"electrons_per_atom": 9.8, "centre_eV": -2.6, "lower_mark_eV": -3.5, "upper_mark_eV": -0.9}, "Ni 3d": {"electrons_per_atom": 8.4, "centre_eV": -4.1, "lower_mark_eV": -5.5, "upper_mark_eV": -1.9}, "I 5p": {"electrons_per_atom": 5.3, "centre_eV": -2.04, "lower_mark_eV": -4.1, "upper_mark_eV": -0.4}}, "states_at_the_fermi_level_per_eV_per_atom": 0.75, "mean_states_per_eV_per_atom_in_ranges_from_the_fermi_level": {"−1.5 to 0 eV": 1.26, "−0.3 to 0 eV": 1.09, "0 to 0.3 eV": 0.48, "0 to 1.5 eV": 0.32}, "shares_at_the_fermi_level_percent": {"I 5p": 81, "Cu 3d": 14, "Ni 3d": 3, "the rest": 1}, "states_at_the_fermi_level_per_eV_per_atom_of_its_element": {"Cu 3d": 0.62, "Ni 3d": 0.16, "I 5p": 0.91}}, "ground_state": {"method": "r²SCAN+U+rVV10", "program": "our DFT code", "energy_above_hull_meV_per_atom": 133, "magnetic_order": "ferromagnetic"}, "notes_on_the_results": {"notes": ["Within 1.5 eV of the Fermi level the density of states, per eV and atom and averaged over about 0.1 eV, is highest (1.47) at −0.45 eV. Unaveraged, it is under 0.002, as in a gap or a very light band, from about +0.53 to +1.23 eV.", "The remaining notes are on the crystal's structure and ground state.", "The crystal's relaxation began in space group I-4 with 6 atoms in the primitive cell, and didn't keep that symmetry.", "The electrons with a U may settle in several states, and this is the lowest that a search found in this cell.", "The crystal comes out as a metal with its U, which suits insulators: a U favours moments, and an order of charges or orbitals that would open a gap can be missed."]}, "run_times": {"this_property": ["Our DFT code, r²SCAN+U+rVV10 single point with density of states (6 atoms, 7×7×7 k-mesh, 2,028-point k-mesh for the density of states, spin-polarised): 6.4 min on 16 vCPUs (Intel Xeon)."]}}